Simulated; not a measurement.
{"formula": "BaGeSi", "space_group": "P2_13", "property": "electric field gradients and quadrupole couplings", "method": {"name": "r²SCAN", "program": "dft", "known_error": "In our tests on 74 crystals, 83 quadrupole couplings of various elements lay typically 10% from the measured ones, and within 25% four times in five, though small ones can be far off."}, "notes": ["The gradients are for atoms at rest. Vzz is the tensor's principal value of largest size. A coupling is the size of eQVzz/h, for the isotope's tabulated quadrupole moment Q (Stone, IAEA, INDC(NDS)-0833, 2021)."], "caution": "The crystal's structure or ground state is in some doubt; see the notes after the results.", "structure": {"cell": {"a": 6.841}, "sites": [["Ba", "4a", 0.1216, 0.1216, 0.1216], ["Ge", "4a", 0.421, 0.421, 0.421], ["Si", "4a", 0.8277, 0.8277, 0.8277]], "relaxed_in": "r²SCAN", "starting_structure": "a calculated one from the Materials Project"}, "values": {"sites": {"Ba": {"Vzz_1e21_V_per_m2": 3.93, "asymmetry": 0.0, "Vzz_axis": "along ⟨111⟩ (along its bonds to Ge and Si)", "isotope": "137Ba", "quadrupole_coupling_size_MHz": 22.4, "highest_NQR_line_MHz": 11.2}, "Ge": {"Vzz_1e21_V_per_m2": -11.1, "asymmetry": 0.0, "isotope": "73Ge", "quadrupole_coupling_size_MHz": 52.6, "highest_NQR_line_MHz": 8.77}, "Si": {"Vzz_1e21_V_per_m2": -5.22, "asymmetry": 0.0}}}, "ground_state": {"method": "r²SCAN", "program": "dft", "energy_above_hull_meV_per_atom": 46, "magnetic_order": "none"}, "notes_on_the_results": {"notes": ["Among the atoms of Ba, Vzz lies along 4 different directions.", "The remaining notes are on the crystal's structure and ground state.", "In r²SCAN, a gap as narrow as this crystal's is often half the real one, or less."]}, "run_times": {"this_property": ["r²SCAN single point with electric field gradients (12 atoms, 128 k-points): 14 s on 4 vCPUs (Intel Xeon)."]}}